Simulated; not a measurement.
{"formula": "MgHfPt2", "space_group": "Fm-3m", "property": "plasma frequency and Fermi velocity", "method": {"name": "r²SCAN", "program": "The DFT code and BoltzTraP2 26.3.1", "known_error": "In our tests on 28 metals, its plasma frequencies missed the measured ones by 13% in the median and were mostly too high, most of all in the magnets Fe and FeSn, at 1.7 and 2.6 times the measured."}, "notes": ["BoltzTraP2 interpolated the bands from 104 irreducible k-points. The sums over the Fermi surface are at 300 K, without spin–orbit coupling. The plasma frequency is Drude's, unscreened. All electrons are taken to have one mean free path λ, which isn't calculated. Correlations that make electrons heavier are left out."], "structure": {"cell": {"a": 6.479}, "sites": [["Mg", "4a", 0, 0, 0], ["Hf", "4b", 0.5, 0.5, 0.5], ["Pt", "8c", 0.25, 0.25, 0.25]], "relaxed_in": "r²SCAN", "starting_structure": "a calculated one from the Alexandria database"}, "values": {"plasma_frequency_eV": 7.12, "rms_fermi_velocity_1e5_m_per_s": 8.62, "resistivity_times_mean_free_path_1e-16_ohm_m2": 8.5}, "ground_state": {"method": "r²SCAN", "program": "dft", "energy_above_hull_meV_per_atom": 14, "magnetic_order": "none"}, "notes_on_the_results": {"notes": ["On their own k-mesh, these sums have 0.44 states per eV and atom at the Fermi level."]}, "run_times": {"this_property": ["r²SCAN single point with band energies, 3 runs (4 atoms, 9×9×9 k-mesh): from 8 s (bands at 47 k-points) to 13 s (bands at 320 k-points) on 4 vCPUs (AMD EPYC), summing to 31 s.", "BoltzTraP2, band interpolation and Boltzmann transport, 2 runs (4 atoms, 3 bands): 8 s (104 irreducible k-points) and 10 s (47 irreducible k-points) on 4 vCPUs (AMD EPYC).", "Together these used 3.3 vCPU-minutes."]}}